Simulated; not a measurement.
{"formula": "Y8Ga3Te4S", "space_group": "R-3m", "property": "Bader charges", "method": {"name": "r²SCAN+rVV10, with Bader's analysis of the density", "program": "our DFT code", "known_error": "In our tests on over 100 crystals, our DFT code's and VASP's mean charges of an element differed by 0.01 e in the median, and by about 0.3 e at most, in perchlorates, where our DFT code's match a calculation with all the electrons."}, "notes": ["Sites are numbered by element in the order of the structure's list, and are given only where an element's atoms differ by 0.05 e or more.", "A Bader charge is not an oxidation state: in a salt it's usually smaller, and in an alloy it also counts how the atoms share the space.", "Our own script averages the atoms' charges, and gives any maximum of the density on a bond between two like atoms of a non-metal or metalloid to those atoms.", "Electrons between the atoms, as in an electride, count as an atom's unless the density has a maximum there.", "The values leave out spin–orbit coupling."], "values": {"mean_charges_e": {"Y": 1.67, "Ga": -2.01, "Te": -1.43, "S": -1.6}, "charges_of_unlike_sites_e": {"Y1": 1.63, "Y2": 1.68}, "mean_basin_volumes_Å3": {"Y": 17.0, "Ga": 35.1, "Te": 39.6, "S": 30.0}}, "structure": {"cell": {"a": 8.312, "c": 21.535}, "sites": [["Y", "6c", 0, 0, 0.2437], ["Y", "18h", 0.1671, 0.8329, 0.574], ["Ga", "9d", 0.5, 0, 0.5], ["Te", "3a", 0, 0, 0], ["Te", "9e", 0.5, 0, 0], ["S", "3b", 0, 0, 0.5]], "relaxed_in": "r²SCAN+rVV10", "starting_structure": "a calculated one from the Alexandria database"}, "ground_state": {"method": "r²SCAN+rVV10", "program": "our DFT code", "energy_above_hull_meV_per_atom": 45, "magnetic_order": "none"}, "run_times": {"this_property": ["Our DFT code, r²SCAN+rVV10 single point with Bader charges (16 atoms, 8×8×8 k-mesh): 24 s on 16 vCPUs (Intel Xeon)."]}}